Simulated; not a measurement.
{"formula": "Ca2Pt7AlP3", "space_group": "I-4m2", "property": "orbital make-up of the electronic states", "method": {"name": "r²SCAN, with Löwdin's projections of the states", "program": "our DFT code", "known_error": "In our tests on 61 crystals, our DFT code and VASP agreed within 0.05 eV on a centre and 1 point on a share nine times in ten, but another choice of orbitals often changes a share by 10 to 60% of itself, and typically moves a centre by 0.1 eV, or by 0.3 for an early metal's d and 0.7 for a metal's p."}, "notes": ["Our DFT code projects the states on free atoms' orbitals, made orthogonal by Löwdin's method, and our own script averages over energy, so counts and shares are approximate.", "A shell's centre is the mean energy of the middle 80% of its filled states, over all its element's atoms, and its marks are the means around their 10% and 90% points. Its count includes its share of the bonds, so a formally empty shell has one too.", "Energies are from the Fermi level, and states are counted down to −12 eV, or −17 for Al 3p and P 3p. A shell may have gaps between its marks, so its centre is a mean and needn't be a level. Weight in a distant band can pull a mark far out, and the centre too.", "Densities of states are of both spins, and are converged to about 5%, except beside narrow peaks and in dips. Those at the Fermi level are averaged over about 0.1 eV, so beside a steep edge they take in its tail.", "The rest of the states lies in shells that aren't named, such as most elements' outer s, or in no orbital, as between the atoms. Most metals' empty p shells aren't projected on, so their neighbours' counts and shares take in part of that weight.", "The empty d shell of Ca is projected on for the shares, and not for the counts.", "The d shell of Ca is wide enough to take in part of the neighbours' states, so its weight at the Fermi level can be too high.", "These states are calculated without spin–orbit coupling, which would split Pt 5d."], "structure": {"cell": {"a": 4.008, "c": 26.998}, "sites": [["Ca", "4e", 0, 0, 0.3339], ["Pt", "2a", 0, 0, 0], ["Pt", "4e", 0, 0, 0.2064], ["Pt", "4f", 0, 0.5, 0.0711], ["Pt", "4f", 0, 0.5, 0.5731], ["Al", "2b", 0, 0, 0.5], ["P", "2c", 0, 0.5, 0.25], ["P", "4e", 0, 0, 0.1219]], "relaxed_in": "r²SCAN", "starting_structure": "a calculated one from the Materials Project"}, "values": {"filled_shells": {"Pt 5d": {"electrons_per_atom": 8.9, "centre_eV": -4.01, "lower_mark_eV": -6.5, "upper_mark_eV": -1.8}, "Al 3p": {"electrons_per_atom": 2.2, "centre_eV": -5.1, "lower_mark_eV": -8.1, "upper_mark_eV": -1.7}, "P 3p": {"electrons_per_atom": 3.9, "centre_eV": -4.98, "lower_mark_eV": -7.5, "upper_mark_eV": -0.9}}, "states_at_the_fermi_level_per_eV_per_atom": 0.3, "mean_states_per_eV_per_atom_in_ranges_from_the_fermi_level": {"−1.5 to 0 eV": 0.4, "−0.3 to 0 eV": 0.27, "0 to 0.3 eV": 0.33, "0 to 1.5 eV": 0.32}, "shares_at_the_fermi_level_percent": {"Pt 5d": 54, "P 3p": 23, "Ca 3d": 7, "Al 3p": 3, "the rest": 13}, "states_at_the_fermi_level_per_eV_per_atom_of_its_element": {"Ca 3d": 0.14, "Pt 5d": 0.3, "Al 3p": 0.11, "P 3p": 0.3}}, "ground_state": {"method": "r²SCAN", "program": "our DFT code", "energy_above_hull_meV_per_atom": 0, "magnetic_order": "none"}, "notes_on_the_results": {"notes": ["Within 1.5 eV of the Fermi level the density of states, per eV and atom and averaged over about 0.1 eV, is highest (0.67) at −1.45 eV. Within 1.5 eV of the Fermi level it is lowest (0.25) at −0.20 eV."]}, "run_times": {"this_property": ["Our DFT code, r²SCAN single point with density of states, 2 runs (13 atoms, 9×9×9 k-mesh, 17×17×17 k-mesh for the density of states): 88 to 95 s each on 16 vCPUs (AMD EPYC).", "Of these, the runs added for the analysis of the shells (methods run: r²SCAN) used 25 vCPU-minutes.", "Of these, the runs added for the analysis of the Fermi level (methods run: r²SCAN) used 23 vCPU-minutes.", "A calculation may also rest on runs that weren't added for it."]}}